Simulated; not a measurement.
{"series": "Ions by the loss of F from RuFₙ(NH2), in the gas", "what_changes": "the number of F ligands, n", "about": "These values are gathered from the members' own records, and the series may have further members that aren't given here. A pair of members is compared in the methods that have both. The methods disagree on it if two put it in opposite orders, each by more than any stated margin, and it's otherwise too close to tell if one is within that margin. Signs are counted likewise. A percentage is null where the mean size is within the margin. Agreement between methods doesn't show that they're right.", "quantities": [{"quantity": "the threshold at 0 K of dissociative attachment, with the electron on what is lost, in eV", "methods_and_checks": ["A threshold is the least energy that an electron has to bring for the parts at rest, with no barrier or resonance calculated, and a negative one means that the step gives out energy. Single points in PySCF, in a triple-zeta basis with diffuse functions (quadruple zeta for CCSD(T)), on ωB97X-D3(BJ) structures, with a shared spin–orbit shift and, unless the value is vertical, zero-point energy. A member may never have been made. Each ion has the lowest form that any start reached. Other isomers weren't searched for, and may lie lower. Thresholds of attachment aren't checked against measurements."], "members": [{"member": "e⁻ + RuF(NH2) → Ru(NH2) + F⁻", "ωB97M-V": 1.6, "PBE0-D3(BJ)": 1.72, "r²SCAN-D4": 1.88, "B2GP-PLYP-D3(BJ)": 1.64, "CCSD(T)": 1.78}, {"member": "e⁻ + RuF2(NH2) → RuF(NH2) + F⁻", "note": "The methods disagree on the spin of RuF2(NH2): the quartet is lower in PBE0-D3(BJ) and r²SCAN-D4, by up to 0.06 eV. The relaxed RuF2(NH2) is taken as the doublet in every method.", "ωB97M-V": 0.65, "PBE0-D3(BJ)": 0.63, "r²SCAN-D4": 0.84, "B2GP-PLYP-D3(BJ)": 0.57, "CCSD(T)": 0.55}, {"member": "e⁻ + RuF3(NH2) → RuF2(NH2) + F⁻", "note": "The methods disagree on the spin of RuF2(NH2): the quartet is lower in PBE0-D3(BJ) and r²SCAN-D4, by up to 0.06 eV. The relaxed RuF2(NH2) is taken as the doublet in every method. The singlet of RuF3(NH2) lies too close to its quintet to be sure of its spin. Its own record has more doubts.", "ωB97M-V": 0.0, "PBE0-D3(BJ)": 0.36, "r²SCAN-D4": 0.79, "B2GP-PLYP-D3(BJ)": 0.06, "CCSD(T)": 0.21}], "agreement": {"margin": 0.05, "all methods": {"on_each_member's_sign": {"agree": 2, "disagree": 0, "too_close_to_tell": 1}, "on_each_pair's_order": {"agree": 2, "disagree": 0, "too_close_to_tell": 1}}, "PBE0-D3(BJ) against ωB97M-V": {"on_each_member's_sign": {"agree": 2, "disagree": 0, "too_close_to_tell": 1}, "on_each_pair's_order": {"agree": 3, "disagree": 0}, "mean_difference": 0.153, "mean_absolute_difference_as_percent_of_the_mean_size": 22.2, "mean_absolute_difference_in_changes_between_members_as_percent_of_their_mean_size": 23.8}, "r²SCAN-D4 against ωB97M-V": {"on_each_member's_sign": {"agree": 2, "disagree": 0, "too_close_to_tell": 1}, "on_each_pair's_order": {"agree": 2, "disagree": 0, "too_close_to_tell": 1}, "mean_difference": 0.42, "mean_absolute_difference_as_percent_of_the_mean_size": 56.0, "mean_absolute_difference_in_changes_between_members_as_percent_of_their_mean_size": 37.5}, "B2GP-PLYP-D3(BJ) against ωB97M-V": {"on_each_member's_sign": {"agree": 2, "disagree": 0, "too_close_to_tell": 1}, "on_each_pair's_order": {"agree": 3, "disagree": 0}, "mean_difference": 0.00667, "mean_absolute_difference_as_percent_of_the_mean_size": 8.0, "mean_absolute_difference_in_changes_between_members_as_percent_of_their_mean_size": 8.8}, "CCSD(T) against ωB97M-V": {"on_each_member's_sign": {"agree": 2, "disagree": 0, "too_close_to_tell": 1}, "on_each_pair's_order": {"agree": 3, "disagree": 0}, "mean_difference": 0.0967, "mean_absolute_difference_as_percent_of_the_mean_size": 21.8, "mean_absolute_difference_in_changes_between_members_as_percent_of_their_mean_size": 19.4}}}, {"quantity": "the threshold at 0 K of dissociative ionisation, in eV", "methods_and_checks": ["A threshold is the least energy that an electron has to bring for the parts at rest, with no barrier or resonance calculated, and a negative one means that the step gives out energy. Single points in PySCF, in a triple-zeta basis with diffuse functions (quadruple zeta for CCSD(T)), on ωB97X-D3(BJ) structures, with a shared spin–orbit shift and, unless the value is vertical, zero-point energy. A member may never have been made. Each ion has the lowest form that any start reached. Other isomers weren't searched for, and may lie lower. The check that follows covers only the members that are marked as within it. On 16 measured thresholds of dissociative ionisation (of halomethanes, three hydrides and three carbonyls), ωB97M-V is off by a mean of 0.25 eV (2.1%), which passes the limit of 3% that was set beforehand, as do its trends."], "members": [{"member": "e⁻ + RuF(NH2) → Ru(NH2)⁺ + F + 2 e⁻", "ωB97M-V": 12.24, "PBE0-D3(BJ)": 12.19, "r²SCAN-D4": 12.42, "B2GP-PLYP-D3(BJ)": 12.24, "CCSD(T)": 12.39}, {"member": "e⁻ + RuF2(NH2) → RuF(NH2)⁺ + F + 2 e⁻", "note": "The methods disagree on the spin of RuF2(NH2): the quartet is lower in PBE0-D3(BJ) and r²SCAN-D4, by up to 0.06 eV. The relaxed RuF2(NH2) is taken as the doublet in every method. In the reference determinant of B2GP-PLYP-D3(BJ), RuF(NH2)⁺ is a mixture of spins (⟨S²⟩ is 4.07, against 3.75 for a pure quartet), which makes B2GP-PLYP-D3(BJ) less sure.", "ωB97M-V": 12.69, "PBE0-D3(BJ)": 12.48, "r²SCAN-D4": 12.58, "B2GP-PLYP-D3(BJ)": 12.8, "CCSD(T)": 12.58}, {"member": "e⁻ + RuF3(NH2) → RuF2(NH2)⁺ + F + 2 e⁻", "note": "The singlet of RuF3(NH2) lies too close to its quintet to be sure of its spin. The triplet of RuF3(NH2) lies too close to its quintet to be sure of its spin. Its own record has more doubts.", "ωB97M-V": 12.29, "PBE0-D3(BJ)": 12.3, "r²SCAN-D4": 12.53, "B2GP-PLYP-D3(BJ)": 12.5, "CCSD(T)": 12.36}], "agreement": {"margin": 0.05, "all methods": {"on_each_member's_sign": {"agree": 3, "disagree": 0}, "on_each_pair's_order": {"agree": 1, "disagree": 0, "too_close_to_tell": 2}}, "PBE0-D3(BJ) against ωB97M-V": {"on_each_member's_sign": {"agree": 3, "disagree": 0}, "on_each_pair's_order": {"agree": 2, "disagree": 0, "too_close_to_tell": 1}, "mean_difference": -0.0833, "mean_absolute_difference_as_percent_of_the_mean_size": 0.7, "mean_absolute_difference_in_changes_between_members_as_percent_of_their_mean_size": 48.9}, "r²SCAN-D4 against ωB97M-V": {"on_each_member's_sign": {"agree": 3, "disagree": 0}, "on_each_pair's_order": {"agree": 1, "disagree": 0, "too_close_to_tell": 2}, "mean_difference": 0.103, "mean_absolute_difference_as_percent_of_the_mean_size": 1.4, "mean_absolute_difference_in_changes_between_members_as_percent_of_their_mean_size": 77.8}, "B2GP-PLYP-D3(BJ) against ωB97M-V": {"on_each_member's_sign": {"agree": 3, "disagree": 0}, "on_each_pair's_order": {"agree": 2, "disagree": 0, "too_close_to_tell": 1}, "mean_difference": 0.107, "mean_absolute_difference_as_percent_of_the_mean_size": 0.9, "mean_absolute_difference_in_changes_between_members_as_percent_of_their_mean_size": 46.7}, "CCSD(T) against ωB97M-V": {"on_each_member's_sign": {"agree": 3, "disagree": 0}, "on_each_pair's_order": {"agree": 2, "disagree": 0, "too_close_to_tell": 1}, "mean_difference": 0.0367, "mean_absolute_difference_as_percent_of_the_mean_size": 0.9, "mean_absolute_difference_in_changes_between_members_as_percent_of_their_mean_size": 57.8}}}, {"quantity": "the threshold at 0 K of dissociative attachment, with the electron on what remains, in eV", "methods_and_checks": ["A threshold is the least energy that an electron has to bring for the parts at rest, with no barrier or resonance calculated, and a negative one means that the step gives out energy. Single points in PySCF, in a triple-zeta basis with diffuse functions (quadruple zeta for CCSD(T)), on ωB97X-D3(BJ) structures, with a shared spin–orbit shift and, unless the value is vertical, zero-point energy. A member may never have been made. Each ion has the lowest form that any start reached. Other isomers weren't searched for, and may lie lower. Thresholds of attachment aren't checked against measurements."], "members": [{"member": "e⁻ + RuF(NH2) → Ru(NH2)⁻ + F", "note": "The methods disagree on the spin of Ru(NH2)⁻: the quintet is lower in B2GP-PLYP-D3(BJ), by up to 0.04 eV. The relaxed Ru(NH2)⁻ is taken as the triplet in every method. In ωB97M-V, Ru(NH2)⁻ is a mixture of spins (⟨S²⟩ is 2.43, against 2.00 for a pure triplet), and no energy is corrected for that.", "ωB97M-V": 4.2, "PBE0-D3(BJ)": 4.23, "r²SCAN-D4": 4.33, "B2GP-PLYP-D3(BJ)": 4.3, "CCSD(T)": 4.21}, {"member": "e⁻ + RuF2(NH2) → RuF(NH2)⁻ + F", "note": "The methods disagree on the spin of RuF2(NH2): the quartet is lower in PBE0-D3(BJ) and r²SCAN-D4, by up to 0.06 eV. The relaxed RuF2(NH2) is taken as the doublet in every method.", "ωB97M-V": 2.37, "PBE0-D3(BJ)": 2.44, "r²SCAN-D4": 2.65, "B2GP-PLYP-D3(BJ)": 2.31, "CCSD(T)": 2.25}, {"member": "e⁻ + RuF3(NH2) → RuF2(NH2)⁻ + F", "note": "The singlet of RuF3(NH2) lies too close to its quintet to be sure of its spin. The triplet of RuF3(NH2) lies too close to its quintet to be sure of its spin.", "ωB97M-V": 1.32, "PBE0-D3(BJ)": 1.65, "r²SCAN-D4": 2.12, "B2GP-PLYP-D3(BJ)": 1.41, "CCSD(T)": 1.46}], "agreement": {"margin": 0.05, "all methods": {"on_each_member's_sign": {"agree": 3, "disagree": 0}, "on_each_pair's_order": {"agree": 3, "disagree": 0}}, "PBE0-D3(BJ) against ωB97M-V": {"on_each_member's_sign": {"agree": 3, "disagree": 0}, "on_each_pair's_order": {"agree": 3, "disagree": 0}, "mean_difference": 0.143, "mean_absolute_difference_as_percent_of_the_mean_size": 5.4, "mean_absolute_difference_in_changes_between_members_as_percent_of_their_mean_size": 10.4}, "r²SCAN-D4 against ωB97M-V": {"on_each_member's_sign": {"agree": 3, "disagree": 0}, "on_each_pair's_order": {"agree": 3, "disagree": 0}, "mean_difference": 0.403, "mean_absolute_difference_as_percent_of_the_mean_size": 15.3, "mean_absolute_difference_in_changes_between_members_as_percent_of_their_mean_size": 23.3}, "B2GP-PLYP-D3(BJ) against ωB97M-V": {"on_each_member's_sign": {"agree": 3, "disagree": 0}, "on_each_pair's_order": {"agree": 3, "disagree": 0}, "mean_difference": 0.0433, "mean_absolute_difference_as_percent_of_the_mean_size": 3.2, "mean_absolute_difference_in_changes_between_members_as_percent_of_their_mean_size": 5.6}, "CCSD(T) against ωB97M-V": {"on_each_member's_sign": {"agree": 3, "disagree": 0}, "on_each_pair's_order": {"agree": 3, "disagree": 0}, "mean_difference": 0.01, "mean_absolute_difference_as_percent_of_the_mean_size": 3.4, "mean_absolute_difference_in_changes_between_members_as_percent_of_their_mean_size": 9.0}}}]}